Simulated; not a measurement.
{"formula": "Na2ZnPo2", "space_group": "Ibam", "property": "Bader charges", "method": {"name": "r²SCAN+rVV10, with Bader's analysis of the density", "program": "our DFT code", "known_error": "In our tests on over 100 crystals, our DFT code's and VASP's mean charges of an element differed by 0.01 e in the median, and by about 0.3 e at most, in perchlorates, where our DFT code's match a calculation with all the electrons."}, "notes": ["A Bader charge is not an oxidation state: in a salt it's usually smaller, and in an alloy it also counts how the atoms share the space.", "Our own script averages the atoms' charges, and gives any maximum of the density on a bond between two like atoms of a non-metal or metalloid to those atoms.", "The values leave out spin–orbit coupling.", "The remaining notes are on the crystal's structure and ground state.", "Nearly all the compounds of Po from which the hull is built are copies of like elements' compounds, so a missing competing phase is likelier than usual.", "Without spin–orbit coupling, the gap in r²SCAN+rVV10 of a compound of Pb, Bi or Po can be far wider than the real one, as it is in PbTe and Bi₂Te₃.", "With spin–orbit coupling a gap in r²SCAN+rVV10 is usually too narrow, so it needn't be nearer the real one than the gap without."], "values": {"mean_charges_e": {"Na": 0.84, "Zn": 0.38, "Po": -1.03}, "mean_basin_volumes_Å3": {"Na": 10.8, "Zn": 17.4, "Po": 56.0}}, "structure": {"cell": {"a": 6.992, "b": 12.949, "c": 6.672}, "sites": [["Na", "8j", 0.1789, 0.3718, 0], ["Zn", "4a", 0, 0, 0.25], ["Po", "8j", 0.2165, 0.1239, 0]], "relaxed_in": "r²SCAN+rVV10", "starting_structure": "a calculated one, made by putting other elements into a structure from the Materials Project or the Crystallography Open Database, with its cell estimated from like compounds, by learned potentials and a fit to DFT's volumes"}, "ground_state": {"method": "r²SCAN+rVV10", "program": "our DFT code", "energy_above_hull_meV_per_atom": 0, "magnetic_order": "none"}, "run_times": {"this_property": ["Our DFT code, r²SCAN+rVV10 single point with Bader charges (10 atoms, 128 k-points): 52 s on 4 vCPUs (Intel Xeon)."]}}